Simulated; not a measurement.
{"material": "amorphous Zr₉₃Ta₇ oxide", "family": "optical oxide films and glasses", "design": {"base": "Zr", "second": "Ta", "second_percent": 7, "third": null, "third_percent": 0, "fourth": null, "fourth_percent": 0}, "nominal_atomic_percent": {"O": 67.05, "Ta": 2.31, "Zr": 30.64}, "method": "The learned potential PET-MAD-S 1.6 cooled 6 melts of about 100 atoms (starting temperature 3500 to 3900 K) at 77 to 250 K/ps, with its pressure corrected to DFT's, to 45% of their starting temperature, and then to 300 K in a few ps. r²SCAN+rVV10 then relaxed each glass's atoms and volume at 0 K. Springs kept the hot anions from pairing. So fast a quench leaves more disorder than a real glass has, and the composition may really crystallise or unmix. VASP then calculated the cells in r²SCAN+rVV10 at one k-point, without spin. A cell counts as relaxed if no force is over 0.15 eV/Å. A learned potential proposes how the ions follow a strain or a field, and directions in which it slides are pinned. That can leave one cell's modulus a fifth too high. The moduli are Voigt's averages, an upper bound. Neighbours are counted within 1.32 times the cation's usual distance to its three nearest anions, and their means are over the cations. The mean bond length averages each kind of bond's median. The formation energy is from the elements' crystals and molecules, whose runs had their own cutoff and k-meshes, with no correction. The electrons' responses are plain r²SCAN's. The spectrum is of independent electrons on a finer mesh, with the empty bands raised by HSE06's shift. Tauc's line is fitted where α is 30,000 to 200,000 per cm, and no gap is given where it ends well below the cells' lowest transitions. The index is at 633 nm, from ε∞ in a finite field, with that spectrum's dispersion.", "check_against_measurements": {"summary": "Against measurements on dense films and bulk glasses of oxides and oxynitrides, this method's mean error, and its root-mean-square error in a change, were: density 1% low and 5% (45 cases); Young's modulus 18% low and 21% (29 cases); index 1% high and 3% (34 cases); dielectric constant κ 3% low and 37% (76 cases); Tauc gap 13% low and 23% (31 cases, and 1 with no value). Over amorphous materials of all sorts, they were 1% high and 2% for 50 bond lengths, and 1% high and 13% for 53 coordination numbers. No formation energy or thermal conductivity was compared.", "properties": {"density": {"bar": "met", "least_change_taken_as_resolved": "12%"}, "Young's modulus": {"bar": "missed, with an error in a change of 21% (23% among films), against a bar of 11% and 64% for predicting no change", "least_change_taken_as_resolved": "26%"}, "refractive index": {"bar": "missed, with an error in a change of 4.1% among films, against a bar of 3.5% and 19% for predicting no change", "least_change_taken_as_resolved": "7%"}, "dielectric constant κ": {"bar": "missed, with an error in a change of 37% (45% among films), against a bar of 15% and 90% for predicting no change", "least_change_taken_as_resolved": "57%"}, "Tauc gap": {"bar": "missed, with an error in a change of 23%, against a bar of 9% and 39% for predicting no change", "least_change_taken_as_resolved": "26%"}, "mean bond length": {"bar": "missed, with an error in a change of 2.7% among films, against a bar of 2% and 22% for predicting no change", "least_change_taken_as_resolved": "4%"}, "mean coordination number": {"bar": "missed, with an error in a change of 13% (15% among films), against a bar of 10% and 69% for predicting no change", "least_change_taken_as_resolved": "17%"}}}, "known_limit": "In the comparison with measurements, five of nine films with much La or Zr had a calculated κ of 1.6 to 1.8 times the measured one, though two of LaLuO₃ had a third too little. So a rise in κ that comes from adding either may not be real.", "density_g_per_cm3": {"mean": 5.775, "standard_error": 0.108, "cells": 6}, "youngs_modulus_gpa": {"mean": 129.469, "standard_error": 5.366, "cells": 6}, "refractive_index": {"mean": 2.205, "standard_error": 0.016, "cells": 4}, "static_dielectric_constant": {"mean": 24.382, "standard_error": 1.1, "cells": 4}, "tauc_gap_ev": {"mean": 5.01, "standard_error": 0.114, "cells": 4}, "mean_coordination": {"mean": 6.604, "standard_error": 0.079, "cells": 6}, "mean_bond_length_angstrom": {"mean": 2.13, "standard_error": 0.001, "cells": 6}, "formation_energy_ev_per_atom": {"mean": -3.605, "standard_error": 0.007, "cells": 6}, "reuss_lower_bound_on_youngs_modulus_gpa": 110.515, "neighbours": {"O": {"Ta": {"number": 0.214, "median_distance_angstrom": 1.99}, "Zr": {"number": 3.03, "median_distance_angstrom": 2.14}}, "Ta": {"O": {"number": 6.143, "median_distance_angstrom": 1.99}}, "Zr": {"O": {"number": 6.639, "median_distance_angstrom": 2.14}}}, "spectrum": {"note": "Near and below the gap it includes the defect states that so fast a quench leaves.", "photon_energy_ev": [4.0, 4.5, 5.0, 5.5, 6.0, 6.5, 7.0, 7.5, 8.0], "epsilon_2": [0.0, 0.0, 0.032, 0.465, 1.752, 3.656, 5.336, 6.155, 6.274]}, "notes_on_the_results": {"remarks": ["1 of the 6 melts showed Bragg peaks at first, and ended amorphous only when cooled again, faster.", "HSE06's highest filled and lowest empty levels at Γ, which may be a defect's, lie 5.03, 4.99, 4.63, 5.05 eV apart in the cells. It puts the six levels on each side of the gap 1.12 eV further apart, on average, than r²SCAN does.", "Tauc's line is fitted to the cells' mean r²SCAN spectrum of independent electrons, raised by that much, where α is 30,000 to 200,000 cm⁻¹. α first reaches 10,000 cm⁻¹ at 5.20 eV and 100,000 cm⁻¹ at 5.80 eV.", "The cells' own indices are 2.203, 2.185, 2.250, 2.179, and those cells' mean density is 5.746 g/cm³."]}, "run_times": ["melt and quench on the learned potential PET-MAD-S 1.6 (with VASP's single points, to correct its pressure), 6 runs (97 to 101 atoms): 5,037 to 8,434 s each on 4 vCPUs (AMD EPYC).", "r²SCAN+rVV10 relaxation in VASP, 6 runs (97 to 101 atoms): 297 to 1,126 s each on 16 vCPUs (AMD EPYC, Intel Xeon).", "r²SCAN response to a field in VASP, 4 runs (97 to 100 atoms): 1,077 to 2,203 s each on 16 vCPUs (AMD EPYC, Intel Xeon).", "r²SCAN+rVV10 force constants in VASP, 4 runs (97 to 100 atoms): 565 to 849 s each on 16 vCPUs (AMD EPYC).", "r²SCAN+rVV10 elastic constants in VASP, 6 runs (97 to 101 atoms): 706 to 1,399 s each on 16 vCPUs (AMD EPYC, Intel Xeon).", "HSE06 levels in VASP, 4 runs (97 to 100 atoms): 235 to 419 s each on 16 vCPUs (AMD EPYC).", "r²SCAN optical spectrum in VASP, 4 runs (97 to 100 atoms): 890 to 1,074 s each on 16 vCPUs (AMD EPYC, Intel Xeon)."]}